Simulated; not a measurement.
{"material": "In₀.₂₅Ga₀.₇₅P/Zn₀.₈₁₂₅Mg₀.₁₈₇₅Se on Ge(110)", "family": "junctions between semiconductors of different families", "design": {"substrate": "Ge", "face": "110", "first": "In0.25Ga0.75P", "second": "Zn0.8125Mg0.1875Se"}, "junction": "In₀.₂₅Ga₀.₇₅P/Zn₀.₈₁₂₅Mg₀.₁₈₇₅Se on Ge(110)", "substrate": "Ge", "face": "110", "method": "VASP. Each layer is strained to the substrate's lattice and relaxed in r²SCAN+rVV10. Its band edges are HSE06's, plus the shift that spin–orbit coupling gives the valence edge in r²SCAN. A superlattice of the two, relaxed in r²SCAN, lines them up. An alloy's conduction edge is the centre of its lowest unfolded valley. Its valence edge comes from the centre of its cell's three top levels, split again by the standard three-band formula, with its parents' calculated splitting under this strain and the cell's own strength of spin–orbit coupling.", "check_against_measurements": {"summary": "Against 14 measured junctions between families, the barrier for holes missed by 0.38 eV on average and by up to 0.75. Ten have germanium or its tin alloy as one side, six of them from one laboratory, and all ten steps came out too large in size. Only two join a III–V to a II–VI, and both came out about 0.2 eV too small. The other two, with silicon and copper chloride, came out 0.6 eV too small, and silicon-rich layers were left out of these rules after that was seen. Ten were measured on (001), where the offset depends on the interface's make-up, and all were calculated on (110). Barriers for electrons missed by 0.34 on average, their changes were no better than predicting none, and the gaps weren't scored.", "properties": {"barrier for holes": {"bar": "missed, with values 0.38 eV off on average against a bar of 0.34, though its error in a change is 0.17 where predicting no change has 0.49", "least_change_taken_as_resolved": "0.65 eV"}}, "failed": {"barrier for electrons": "an error in a change of 0.34 eV, against a bar of 0.17 and 0.33 for predicting no change"}}, "limits": "The atoms are at rest and the interfaces abrupt. Each layer is taken as coherent and uniform, whether or not it could be grown so. This method's gaps are mostly too small, by up to about 0.3 eV in cubic III–V compounds, 0.5 in cubic II–VI ones and 0.9 in ZnO, so it can close a narrow gap that is really open. Real interfaces between families mix and dope each other, which is left out. Against the centre of the top levels in cells of 256 atoms, in r²SCAN without spin–orbit coupling, an alloy's valence edge was mostly within 0.04 eV, but up to 0.12 too low in alloys of very unlike anions, whose highest, partly localised level lay up to 0.18 above it. The small cell also mixes the valleys, so the conduction edge can lie 0.3 eV above the cell's lowest level, and is then uncertain by about 0.1.", "definition": "A barrier is the step in energy that a carrier meets in passing from the first layer into the second, as the mean of the superlattice's two interfaces. For electrons it is the second layer's conduction edge less the first's, and for holes the first layer's valence edge less the second's.", "barriers_eV": {"HSE06": {"electrons": -0.058, "holes": 0.756}, "HSE06 with spin–orbit coupling": {"electrons": -0.058, "holes": 0.652}}, "alignment_as_calculated": "of type II, with electrons in the second layer and holes in the first, whose edges lie 1.85 eV apart, though its smaller barrier is near enough to zero for the method's error to change the type", "first_layer": {"material": "In0.25Ga0.75P", "cell": "one special quasirandom structure of 32 atoms", "unstrained_a_by_Vegards_law_A": 5.548, "mean_strain_in_plane_percent": 1.84, "strain_along_growth_axis_percent": -0.94, "mean_tensile_stress_in_plane_GPa": 3.2, "mean_bond_lengths_A": {"Ga–P": 2.392, "In–P": 2.53}, "band_gap_eV": {"HSE06": 1.91, "HSE06 with spin–orbit coupling": 1.904}, "HSE06_valleys_above_conduction_edge_eV": {"Γ": [0.0], "L": [0.08, 0.09, 0.35, 0.35], "X": [0.25, 0.25, 0.18], "Δ": [0.25, 0.24, 0.21]}, "splitting_of_top_two_valence_bands_from_its_parents_under_this_strain_eV": 0.172, "small_cells_own_highest_level_above_the_valence_edge_eV": 0.004, "structure_before_relaxing": {"cell_A": [[7.99, 0.0, 0.0], [0.0, 11.3, 0.0], [0.0, 0.0, 7.761]], "symbols": ["In", "P", "In", "P", "Ga", "P", "Ga", "P", "Ga", "P", "In", "P", "Ga", "P", "Ga", "P", "Ga", "P", "In", "P", "Ga", "P", "Ga", "P", "Ga", "P", "Ga", "P", "Ga", "P", "Ga", "P"], "positions_A": [[0.0, 0.0, 0.97], [0.0, 1.412, 2.91], [1.998, 2.825, 2.91], [1.998, 4.238, 0.97], [0.0, 0.0, 4.85], [0.0, 1.412, 6.791], [1.998, 2.825, 6.791], [1.998, 4.238, 4.85], [0.0, 5.65, 0.97], [0.0, 7.062, 2.91], [1.998, 8.475, 2.91], [1.998, 9.888, 0.97], [0.0, 5.65, 4.85], [0.0, 7.062, 6.791], [1.998, 8.475, 6.791], [1.998, 9.888, 4.85], [3.995, 0.0, 0.97], [3.995, 1.412, 2.91], [5.993, 2.825, 2.91], [5.993, 4.238, 0.97], [3.995, 0.0, 4.85], [3.995, 1.412, 6.791], [5.993, 2.825, 6.791], [5.993, 4.238, 4.85], [3.995, 5.65, 0.97], [3.995, 7.062, 2.91], [5.993, 8.475, 2.91], [5.993, 9.888, 0.97], [3.995, 5.65, 4.85], [3.995, 7.062, 6.791], [5.993, 8.475, 6.791], [5.993, 9.888, 4.85]]}, "structure_after_relaxing": {"cell_A": [[7.99, 0.0, 0.0], [0.0, 11.3, 0.0], [0.0, 0.0, 7.772]], "symbols": ["In", "P", "In", "P", "Ga", "P", "Ga", "P", "Ga", "P", "In", "P", "Ga", "P", "Ga", "P", "Ga", "P", "In", "P", "Ga", "P", "Ga", "P", "Ga", "P", "Ga", "P", "Ga", "P", "Ga", "P"], "positions_A": [[-0.019, -0.048, 0.918], [-0.001, 1.328, 3.009], [2.018, 2.828, 2.927], [1.999, 4.334, 0.884], [-0.014, -0.023, 4.919], [-0.009, 1.535, 6.717], [2.013, 2.863, 6.784], [2.009, 4.356, 4.941], [-0.016, 5.67, 0.922], [-0.095, 6.992, 2.914], [2.012, 8.432, 2.937], [2.095, 9.871, 0.869], [-0.017, 5.673, 4.904], [0.002, 7.119, 6.8], [2.015, 8.453, 6.783], [1.994, 9.956, 4.964], [4.012, -0.044, 0.917], [3.997, 1.241, 2.908], [5.972, 2.829, 2.928], [5.992, 4.311, 0.87], [4.007, -0.035, 4.907], [4.012, 1.449, 6.799], [5.982, 2.853, 6.785], [5.981, 4.333, 4.957], [4.011, 5.668, 0.92], [4.087, 6.966, 2.925], [5.973, 8.431, 2.935], [5.898, 9.784, 0.962], [4.011, 5.666, 4.903], [3.994, 7.096, 6.783], [5.976, 8.442, 6.788], [5.993, 9.87, 4.879]]}}, "second_layer": {"material": "Zn0.8125Mg0.1875Se", "cell": "one special quasirandom structure of 32 atoms", "unstrained_a_by_Vegards_law_A": 5.701, "mean_strain_in_plane_percent": -0.89, "strain_along_growth_axis_percent": 0.75, "mean_tensile_stress_in_plane_GPa": -1.0, "mean_bond_lengths_A": {"Mg–Se": 2.53, "Zn–Se": 2.445}, "band_gap_eV": {"HSE06": 2.609, "HSE06 with spin–orbit coupling": 2.498}, "HSE06_valleys_above_conduction_edge_eV": {"Γ": [0.0], "X": [1.22, 1.24, 1.17], "L": [1.29, 1.3, 1.17, 1.17], "Δ": [1.36, 1.37, 1.31]}, "splitting_of_top_two_valence_bands_from_its_parents_under_this_strain_eV": 0.059, "small_cells_own_highest_level_above_the_valence_edge_eV": -0.0, "structure_before_relaxing": {"cell_A": [[7.99, 0.0, 0.0], [0.0, 11.3, 0.0], [0.0, 0.0, 8.106]], "symbols": ["Zn", "Se", "Zn", "Se", "Zn", "Se", "Zn", "Se", "Zn", "Se", "Zn", "Se", "Zn", "Se", "Zn", "Se", "Zn", "Se", "Zn", "Se", "Mg", "Se", "Mg", "Se", "Zn", "Se", "Zn", "Se", "Mg", "Se", "Zn", "Se"], "positions_A": [[0.0, 0.0, 1.013], [0.0, 1.412, 3.04], [1.998, 2.825, 3.04], [1.998, 4.238, 1.013], [0.0, 0.0, 5.066], [0.0, 1.412, 7.093], [1.998, 2.825, 7.093], [1.998, 4.238, 5.066], [0.0, 5.65, 1.013], [0.0, 7.062, 3.04], [1.998, 8.475, 3.04], [1.998, 9.888, 1.013], [0.0, 5.65, 5.066], [0.0, 7.062, 7.093], [1.998, 8.475, 7.093], [1.998, 9.888, 5.066], [3.995, 0.0, 1.013], [3.995, 1.412, 3.04], [5.993, 2.825, 3.04], [5.993, 4.238, 1.013], [3.995, 0.0, 5.066], [3.995, 1.412, 7.093], [5.993, 2.825, 7.093], [5.993, 4.238, 5.066], [3.995, 5.65, 1.013], [3.995, 7.062, 3.04], [5.993, 8.475, 3.04], [5.993, 9.888, 1.013], [3.995, 5.65, 5.066], [3.995, 7.062, 7.093], [5.993, 8.475, 7.093], [5.993, 9.888, 5.066]]}, "structure_after_relaxing": {"cell_A": [[7.99, 0.0, 0.0], [0.0, 11.3, 0.0], [0.0, 0.0, 8.123]], "symbols": ["Zn", "Se", "Zn", "Se", "Zn", "Se", "Zn", "Se", "Zn", "Se", "Zn", "Se", "Zn", "Se", "Zn", "Se", "Zn", "Se", "Zn", "Se", "Mg", "Se", "Mg", "Se", "Zn", "Se", "Zn", "Se", "Mg", "Se", "Zn", "Se"], "positions_A": [[0.011, -0.008, 1.026], [-0.002, 1.384, 3.04], [1.97, 2.831, 3.021], [1.987, 4.246, 1.014], [0.013, -0.021, 5.065], [0.049, 1.333, 7.11], [1.971, 2.825, 7.132], [1.951, 4.174, 5.078], [0.011, 5.679, 1.025], [0.008, 7.054, 3.04], [1.972, 8.484, 3.024], [1.989, 9.878, 1.023], [0.021, 5.664, 5.064], [-0.0, 7.036, 7.111], [1.971, 8.479, 7.133], [1.947, 9.808, 5.073], [3.979, -0.003, 1.022], [3.994, 1.458, 2.982], [6.017, 2.834, 3.016], [5.992, 4.308, 1.075], [3.987, -0.006, 5.058], [3.946, 1.405, 7.159], [6.019, 2.846, 7.135], [6.052, 4.227, 5.017], [3.973, 5.688, 1.034], [3.988, 7.125, 2.996], [6.018, 8.483, 3.02], [5.998, 9.896, 1.017], [3.993, 5.678, 5.074], [3.994, 7.109, 7.171], [6.018, 8.482, 7.134], [6.047, 9.822, 5.076]]}}, "superlattice_before_relaxing": {"cell_A": [[7.99, 0.0, 0.0], [0.0, 11.3, 0.0], [0.0, 0.0, 31.791]], "symbols": ["In", "P", "In", "P", "Ga", "P", "Ga", "P", "Ga", "P", "In", "P", "Ga", "P", "Ga", "P", "Ga", "P", "In", "P", "Ga", "P", "Ga", "P", "Ga", "P", "Ga", "P", "Ga", "P", "Ga", "P", "In", "P", "In", "P", "Ga", "P", "Ga", "P", "Ga", "P", "In", "P", "Ga", "P", "Ga", "P", "Ga", "P", "In", "P", "Ga", "P", "Ga", "P", "Ga", "P", "Ga", "P", "Ga", "P", "Ga", "P", "Zn", "Se", "Zn", "Se", "Zn", "Se", "Zn", "Se", "Zn", "Se", "Zn", "Se", "Zn", "Se", "Zn", "Se", "Zn", "Se", "Zn", "Se", "Mg", "Se", "Mg", "Se", "Zn", "Se", "Zn", "Se", "Mg", "Se", "Zn", "Se", "Zn", "Se", "Zn", "Se", "Zn", "Se", "Zn", "Se", "Zn", "Se", "Zn", "Se", "Zn", "Se", "Zn", "Se", "Zn", "Se", "Zn", "Se", "Mg", "Se", "Mg", "Se", "Zn", "Se", "Zn", "Se", "Mg", "Se", "Zn", "Se"], "positions_A": [[7.972, 11.252, 0.918], [7.989, 1.328, 3.009], [2.018, 2.828, 2.927], [1.999, 4.334, 0.884], [7.976, 11.277, 4.919], [7.981, 1.535, 6.717], [2.013, 2.863, 6.784], [2.009, 4.356, 4.941], [7.974, 5.67, 0.922], [7.896, 6.992, 2.914], [2.012, 8.432, 2.937], [2.095, 9.871, 0.869], [7.974, 5.673, 4.904], [0.002, 7.119, 6.8], [2.015, 8.453, 6.783], [1.994, 9.956, 4.964], [4.012, 11.256, 0.917], [3.997, 1.241, 2.908], [5.972, 2.829, 2.928], [5.992, 4.311, 0.87], [4.007, 11.265, 4.907], [4.012, 1.449, 6.799], [5.982, 2.853, 6.785], [5.981, 4.333, 4.957], [4.011, 5.668, 0.92], [4.087, 6.966, 2.925], [5.973, 8.431, 2.935], [5.898, 9.784, 0.962], [4.011, 5.666, 4.903], [3.994, 7.096, 6.783], [5.976, 8.442, 6.788], [5.993, 9.87, 4.879], [7.972, 11.252, 8.69], [7.989, 1.328, 10.781], [2.018, 2.828, 10.699], [1.999, 4.334, 8.657], [7.976, 11.277, 12.691], [7.981, 1.535, 14.489], [2.013, 2.863, 14.556], [2.009, 4.356, 12.713], [7.974, 5.67, 8.695], [7.896, 6.992, 10.687], [2.012, 8.432, 10.709], [2.095, 9.871, 8.642], [7.974, 5.673, 12.677], [0.002, 7.119, 14.572], [2.015, 8.453, 14.556], [1.994, 9.956, 12.737], [4.012, 11.256, 8.689], [3.997, 1.241, 10.681], [5.972, 2.829, 10.7], [5.992, 4.311, 8.643], [4.007, 11.265, 12.679], [4.012, 1.449, 14.571], [5.982, 2.853, 14.557], [5.981, 4.333, 12.73], [4.011, 5.668, 8.692], [4.087, 6.966, 10.698], [5.973, 8.431, 10.707], [5.898, 9.784, 8.735], [4.011, 5.666, 12.676], [3.994, 7.096, 14.555], [5.976, 8.442, 14.561], [5.993, 9.87, 12.651], [0.011, 11.292, 16.57], [7.989, 1.384, 18.585], [1.97, 2.831, 18.566], [1.987, 4.246, 16.559], [0.013, 11.279, 20.61], [0.049, 1.333, 22.655], [1.971, 2.825, 22.677], [1.951, 4.174, 20.623], [0.011, 5.679, 16.57], [0.008, 7.054, 18.585], [1.972, 8.484, 18.569], [1.989, 9.878, 16.567], [0.021, 5.664, 20.608], [7.99, 7.036, 22.656], [1.971, 8.479, 22.678], [1.947, 9.808, 20.618], [3.979, 11.297, 16.567], [3.994, 1.458, 18.526], [6.017, 2.834, 18.561], [5.992, 4.308, 16.62], [3.987, 11.294, 20.602], [3.946, 1.405, 22.704], [6.019, 2.846, 22.679], [6.052, 4.227, 20.562], [3.973, 5.688, 16.579], [3.988, 7.125, 18.541], [6.018, 8.483, 18.565], [5.998, 9.896, 16.561], [3.993, 5.678, 20.619], [3.994, 7.109, 22.716], [6.018, 8.482, 22.679], [6.047, 9.822, 20.621], [0.011, 11.292, 24.693], [7.989, 1.384, 26.708], [1.97, 2.831, 26.689], [1.987, 4.246, 24.682], [0.013, 11.279, 28.733], [0.049, 1.333, 30.778], [1.971, 2.825, 30.8], [1.951, 4.174, 28.746], [0.011, 5.679, 24.693], [0.008, 7.054, 26.708], [1.972, 8.484, 26.692], [1.989, 9.878, 24.69], [0.021, 5.664, 28.731], [7.99, 7.036, 30.779], [1.971, 8.479, 30.801], [1.947, 9.808, 28.741], [3.979, 11.297, 24.69], [3.994, 1.458, 26.649], [6.017, 2.834, 26.684], [5.992, 4.308, 24.743], [3.987, 11.294, 28.725], [3.946, 1.405, 30.827], [6.019, 2.846, 30.802], [6.052, 4.227, 28.684], [3.973, 5.688, 24.702], [3.988, 7.125, 26.664], [6.018, 8.483, 26.688], [5.998, 9.896, 24.684], [3.993, 5.678, 28.742], [3.994, 7.109, 30.839], [6.018, 8.482, 30.802], [6.047, 9.822, 28.744]]}, "superlattice_after_relaxing": {"cell_A": [[7.99, 0.0, 0.0], [0.0, 11.3, 0.0], [0.0, 0.0, 31.791]], "symbols": ["In", "P", "In", "P", "Ga", "P", "Ga", "P", "Ga", "P", "In", "P", "Ga", "P", "Ga", "P", "Ga", "P", "In", "P", "Ga", "P", "Ga", "P", "Ga", "P", "Ga", "P", "Ga", "P", "Ga", "P", "In", "P", "In", "P", "Ga", "P", "Ga", "P", "Ga", "P", "In", "P", "Ga", "P", "Ga", "P", "Ga", "P", "In", "P", "Ga", "P", "Ga", "P", "Ga", "P", "Ga", "P", "Ga", "P", "Ga", "P", "Zn", "Se", "Zn", "Se", "Zn", "Se", "Zn", "Se", "Zn", "Se", "Zn", "Se", "Zn", "Se", "Zn", "Se", "Zn", "Se", "Zn", "Se", "Mg", "Se", "Mg", "Se", "Zn", "Se", "Zn", "Se", "Mg", "Se", "Zn", "Se", "Zn", "Se", "Zn", "Se", "Zn", "Se", "Zn", "Se", "Zn", "Se", "Zn", "Se", "Zn", "Se", "Zn", "Se", "Zn", "Se", "Zn", "Se", "Mg", "Se", "Mg", "Se", "Zn", "Se", "Zn", "Se", "Mg", "Se", "Zn", "Se"], "positions_A": [[7.977, 11.188, 1.017], [7.983, 1.38, 3.024], [2.017, 2.871, 2.937], [1.992, 4.379, 0.9], [7.971, 11.327, 4.947], [7.977, 1.576, 6.756], [2.006, 2.905, 6.818], [2.004, 4.389, 4.97], [7.965, 5.645, 1.07], [7.895, 7.053, 2.975], [2.004, 8.483, 2.966], [2.087, 9.846, 0.856], [7.968, 5.708, 4.946], [-0.003, 7.162, 6.832], [2.008, 8.5, 6.818], [1.99, 10.006, 4.997], [3.996, 11.165, 1.08], [3.993, 1.283, 2.96], [5.965, 2.881, 2.94], [5.991, 4.369, 0.902], [4.005, 11.311, 4.955], [4.006, 1.494, 6.836], [5.978, 2.893, 6.824], [5.975, 4.366, 4.993], [4.013, 5.642, 1.076], [4.077, 7.027, 2.994], [5.97, 8.473, 2.979], [5.897, 9.775, 0.991], [4.005, 5.701, 4.953], [3.989, 7.141, 6.823], [5.973, 8.487, 6.82], [5.989, 9.918, 4.917], [7.968, 11.3, 8.742], [7.988, 1.378, 10.84], [2.017, 2.88, 10.744], [1.994, 4.377, 8.693], [7.972, 11.313, 12.747], [7.983, 1.484, 14.606], [1.996, 2.801, 14.514], [2.001, 4.405, 12.774], [7.969, 5.713, 8.725], [7.894, 7.031, 10.711], [2.011, 8.469, 10.754], [2.091, 9.912, 8.685], [7.973, 5.727, 12.708], [0.002, 7.151, 14.596], [1.998, 8.461, 14.549], [1.995, 10.006, 12.78], [4.009, 11.299, 8.718], [3.995, 1.291, 10.698], [5.97, 2.881, 10.75], [5.989, 4.353, 8.683], [4.009, 11.308, 12.684], [4.003, 1.482, 14.546], [5.995, 2.802, 14.536], [5.988, 4.38, 12.796], [4.008, 5.71, 8.728], [4.084, 6.998, 10.733], [5.97, 8.463, 10.728], [5.895, 9.828, 8.766], [4.01, 5.719, 12.729], [3.994, 7.154, 14.595], [5.993, 8.451, 14.51], [5.991, 9.918, 12.656], [0.006, 11.38, 16.463], [7.993, 1.341, 18.575], [1.977, 2.784, 18.563], [1.997, 4.222, 16.562], [0.022, 11.228, 20.582], [0.048, 1.295, 22.615], [1.975, 2.78, 22.644], [1.953, 4.144, 20.602], [0.007, 5.711, 16.433], [0.006, 7.0, 18.538], [1.975, 8.437, 18.538], [1.997, 9.904, 16.569], [0.02, 5.633, 20.576], [7.992, 6.993, 22.63], [1.977, 8.427, 22.638], [1.958, 9.761, 20.585], [3.994, 11.388, 16.418], [4.001, 1.412, 18.496], [6.02, 2.79, 18.535], [5.998, 4.236, 16.555], [3.993, 11.253, 20.573], [3.949, 1.357, 22.677], [6.015, 2.801, 22.622], [6.045, 4.2, 20.518], [3.994, 5.715, 16.428], [3.998, 7.074, 18.478], [6.021, 8.447, 18.534], [5.998, 9.901, 16.535], [3.986, 5.65, 20.565], [3.997, 7.057, 22.675], [6.017, 8.434, 22.646], [6.05, 9.78, 20.59], [0.014, 11.242, 24.641], [7.99, 1.334, 26.648], [1.975, 2.776, 26.65], [1.992, 4.199, 24.65], [0.022, 11.222, 28.659], [0.067, 1.389, 30.64], [1.991, 2.928, 30.859], [1.96, 4.124, 28.695], [0.016, 5.635, 24.671], [0.008, 7.015, 26.689], [1.975, 8.446, 26.648], [1.992, 9.831, 24.645], [0.025, 5.609, 28.706], [7.991, 7.012, 30.764], [1.998, 8.469, 30.795], [1.959, 9.757, 28.696], [3.981, 11.248, 24.667], [3.998, 1.395, 26.642], [6.016, 2.781, 26.618], [5.996, 4.258, 24.684], [3.989, 11.257, 28.742], [3.939, 1.367, 30.88], [5.997, 2.853, 30.737], [6.044, 4.188, 28.602], [3.978, 5.64, 24.665], [3.994, 7.09, 26.622], [6.02, 8.455, 26.668], [6.0, 9.849, 24.652], [3.986, 5.628, 28.679], [3.999, 7.03, 30.804], [5.997, 8.476, 30.855], [6.046, 9.774, 28.744]]}, "run_times": ["r²SCAN+rVV10 relaxation of a strained layer in VASP, 2 runs (32 atoms): 2,002 to 2,383 s each on 16 vCPUs (AMD EPYC).", "r²SCAN and HSE06 levels of a strained layer in VASP, 2 runs (32 atoms): 1,178 to 1,964 s each on 16 vCPUs (AMD EPYC).", "r²SCAN levels of a strained layer, without and with spin–orbit coupling, in VASP, 2 runs (32 atoms): 420 to 517 s each on 16 vCPUs (AMD EPYC).", "r²SCAN relaxation of the superlattice in VASP (128 atoms): 5,348 s on 60 vCPUs (Intel Xeon)."]}